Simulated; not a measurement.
{"formula": "LaNiGa", "space_group": "P2_1/c", "property": "surface energy and work function", "of": {"face": "(1 0 0)", "termination": "La, with Ga at 0.35 Å beneath it as cut"}, "method": {"name": "r²SCAN on a slab", "program": "dft", "known_error": "In our r²SCAN tests, work functions were 0.2 eV too low on average and up to 0.7 (37 faces of 16 crystals), and five elements' mean surface energies within 21% of measurement; compounds' are untested."}, "notes": ["The slab has no spin, so any moment that Ni would take up at the face is left out.", "The surface stress is rough: in our test on one face of a metal, it went from 0.8 to 1.9 N/m with the mesh and the thickness.", "The cut breaks 15.7 La–Ga (3.22 to 3.30 Å), 11.8 La–La (3.90 to 3.94 Å) and 7.9 La–Ni (2.81 Å) bonds per nm², for the two new faces together.", "The slab is bare and stoichiometric. A learned potential (PET-OMat) chose its cut and starting positions, from which r²SCAN relaxed it. A reconstruction may have been missed, and no other thickness was tried."], "caution": "The crystal's structure or ground state is in some doubt; see the notes after the results.", "values": {"surface_energy_J_per_m2": 0.97, "work_function_eV": 2.92, "tensile_surface_stress_averaged_over_directions_N_per_m": 1.6, "outer_atoms_move_out_from_slab_middle_A": {"La": -0.07}}, "structure": {"cell": {"a": 5.987, "b": 6.379, "c": 7.963, "beta": 124.98}, "sites": [["La", "4e", 0.2043, 0.1395, 0.4104], ["Ni", "4e", 0.3672, 0.6087, 0.3338], ["Ga", "4e", 0.2749, 0.6334, 0.5879]], "relaxed_in": "r²SCAN", "starting_structure": "a calculated one from the Materials Project", "slab": {"atoms": 36, "thickness_A": 14.7, "surface_cell": {"a": 6.38, "b": 7.96, "gamma": 90.0}}}, "ground_state": {"method": "r²SCAN", "program": "dft", "energy_above_hull_meV_per_atom": 0, "magnetic_order": "none"}, "notes_on_the_results": {"notes": ["The remaining notes are on the crystal's structure and ground state.", "Learned potentials relaxed some other structures of this formula and put them higher, and DFT didn't calculate them, so one may still be lower."]}, "run_times": {"this_property": ["The learned potential PET-OMat, first guess at the structure, which DFT may not use (12 atoms): 11 s on 4 vCPUs (AMD EPYC).", "The learned potential PET-OMat, screening and relaxations of candidate slabs, 3 runs (at most 112 atoms): from 62 s (1 face) to 3.8 min (14 faces) on 16 vCPUs, summing to 5.9 min.", "r²SCAN relaxation in a fixed cell (36 atoms, 30 k-points, cell with vacuum, 6 steps): 75 s on 16 vCPUs (AMD EPYC).", "r²SCAN single point (36 atoms, 63 k-points, cell with vacuum): 2.2 min on 4 vCPUs (Intel Xeon 6975P-C).", "r²SCAN single point (12 atoms, 882 k-points): 43 s on 16 vCPUs (AMD EPYC).", "r²SCAN relaxation in a fixed cell, 3 runs (24 atoms, 42 k-points, cell with vacuum, 5 steps): 40 to 57 s each on 16 vCPUs (AMD EPYC), summing to 2.4 min.", "r²SCAN single point, 5 runs: from 32 s (12 atoms, 900 k-points) to 66 s (24 atoms, 90 k-points, cell with vacuum) on 16 vCPUs (AMD EPYC), summing to 4.2 min.", "Together these used 4.0 vCPU-hours.", "These runs were for 4 cuts of its faces together."]}}